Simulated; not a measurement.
{"series": "Ions by the loss of X from Si(OSiMe3)X2, in the gas", "what_changes": "the ligand X", "about": "These values are gathered from the members' own records, and the series may have further members that aren't given here. A pair of members is compared in the methods that have both. The methods disagree on it if two put it in opposite orders, each by more than any stated margin, and it's otherwise too close to tell if one is within that margin. Signs are counted likewise. A percentage is null where the mean size is within the margin. Agreement between methods doesn't show that they're right.", "quantities": [{"quantity": "the threshold at 0 K of dissociative attachment, with the electron on what is lost, in eV", "methods_and_checks": ["A threshold is the least energy that an electron has to bring for the parts at rest, with no barrier or resonance calculated, and a negative one means that the step gives out energy. Single points in PySCF, in a triple-zeta basis with diffuse functions (quadruple zeta for CCSD(T)), on ωB97X-D3(BJ) structures, with a shared spin–orbit shift and, unless the value is vertical, zero-point energy. A member may never have been made. Each ion has the lowest form that any start reached. Other isomers weren't searched for, and may lie lower. Thresholds of attachment aren't checked against measurements."], "members": [{"member": "e⁻ + SiH2(OSiMe3) → SiH(OSiMe3) + H⁻ (X = H)", "ωB97M-V": 1.52, "PBE0-D3(BJ)": 1.92, "r²SCAN-D4": 2.0, "B2GP-PLYP-D3(BJ)": 1.92, "CCSD(T)": 1.68}, {"member": "e⁻ + SiMe2(OSiMe3) → SiMe(OSiMe3) + CH3⁻ (X = Me)", "ωB97M-V": 2.13, "PBE0-D3(BJ)": 2.52, "r²SCAN-D4": 2.55, "B2GP-PLYP-D3(BJ)": 2.35, "CCSD(T)": 2.22}, {"member": "e⁻ + SiF2(OSiMe3) → SiF(OSiMe3) + F⁻ (X = F)", "ωB97M-V": 1.04, "PBE0-D3(BJ)": 1.37, "r²SCAN-D4": 1.57, "B2GP-PLYP-D3(BJ)": 1.24, "CCSD(T)": 1.23}, {"member": "e⁻ + SiCl2(OSiMe3) → SiCl(OSiMe3) + Cl⁻ (X = Cl)", "ωB97M-V": -0.94, "PBE0-D3(BJ)": -0.57, "r²SCAN-D4": -0.47, "B2GP-PLYP-D3(BJ)": -0.72, "CCSD(T)": -0.79}], "agreement": {"margin": 0.05, "all methods": {"on_each_member's_sign": {"agree": 4, "disagree": 0}, "on_each_pair's_order": {"agree": 6, "disagree": 0}}, "PBE0-D3(BJ) against ωB97M-V": {"on_each_member's_sign": {"agree": 4, "disagree": 0}, "on_each_pair's_order": {"agree": 6, "disagree": 0}, "mean_difference": 0.373, "mean_absolute_difference_as_percent_of_the_mean_size": 26.5, "mean_absolute_difference_in_changes_between_members_as_percent_of_their_mean_size": 2.4}, "r²SCAN-D4 against ωB97M-V": {"on_each_member's_sign": {"agree": 4, "disagree": 0}, "on_each_pair's_order": {"agree": 6, "disagree": 0}, "mean_difference": 0.475, "mean_absolute_difference_as_percent_of_the_mean_size": 33.7, "mean_absolute_difference_in_changes_between_members_as_percent_of_their_mean_size": 3.5}, "B2GP-PLYP-D3(BJ) against ωB97M-V": {"on_each_member's_sign": {"agree": 4, "disagree": 0}, "on_each_pair's_order": {"agree": 6, "disagree": 0}, "mean_difference": 0.26, "mean_absolute_difference_as_percent_of_the_mean_size": 18.5, "mean_absolute_difference_in_changes_between_members_as_percent_of_their_mean_size": 6.2}, "CCSD(T) against ωB97M-V": {"on_each_member's_sign": {"agree": 4, "disagree": 0}, "on_each_pair's_order": {"agree": 6, "disagree": 0}, "mean_difference": 0.148, "mean_absolute_difference_as_percent_of_the_mean_size": 10.5, "mean_absolute_difference_in_changes_between_members_as_percent_of_their_mean_size": 3.2}}}, {"quantity": "the threshold at 0 K of dissociative ionisation, in eV", "methods_and_checks": ["A threshold is the least energy that an electron has to bring for the parts at rest, with no barrier or resonance calculated, and a negative one means that the step gives out energy. Single points in PySCF, in a triple-zeta basis with diffuse functions (quadruple zeta for CCSD(T)), on ωB97X-D3(BJ) structures, with a shared spin–orbit shift and, unless the value is vertical, zero-point energy. A member may never have been made. Each ion has the lowest form that any start reached. Other isomers weren't searched for, and may lie lower. The check that follows covers only the members that are marked as within it. On 16 measured thresholds of dissociative ionisation (of halomethanes, three hydrides and three carbonyls), ωB97M-V is off by a mean of 0.25 eV (2.1%), which passes the limit of 3% that was set beforehand, as do its trends."], "members": [{"member": "e⁻ + SiH2(OSiMe3) → SiH(OSiMe3)⁺ + H + 2 e⁻ (X = H)", "ωB97M-V": 10.25, "PBE0-D3(BJ)": 10.3, "r²SCAN-D4": 10.36, "B2GP-PLYP-D3(BJ)": 10.27, "CCSD(T)": 10.44}, {"member": "e⁻ + SiMe2(OSiMe3) → SiMe(OSiMe3)⁺ + CH3 + 2 e⁻ (X = Me)", "ωB97M-V": 9.74, "PBE0-D3(BJ)": 9.81, "r²SCAN-D4": 9.68, "B2GP-PLYP-D3(BJ)": 9.74, "CCSD(T)": 9.9}, {"member": "e⁻ + SiF2(OSiMe3) → SiF(OSiMe3)⁺ + F + 2 e⁻ (X = F)", "ωB97M-V": 13.48, "PBE0-D3(BJ)": 13.46, "r²SCAN-D4": 13.59, "B2GP-PLYP-D3(BJ)": 13.54, "CCSD(T)": 13.69}, {"member": "e⁻ + SiCl2(OSiMe3) → SiCl(OSiMe3)⁺ + Cl + 2 e⁻ (X = Cl)", "ωB97M-V": 11.4, "PBE0-D3(BJ)": 11.49, "r²SCAN-D4": 11.51, "B2GP-PLYP-D3(BJ)": 11.4, "CCSD(T)": 11.5}], "agreement": {"margin": 0.05, "all methods": {"on_each_member's_sign": {"agree": 4, "disagree": 0}, "on_each_pair's_order": {"agree": 6, "disagree": 0}}, "PBE0-D3(BJ) against ωB97M-V": {"on_each_member's_sign": {"agree": 4, "disagree": 0}, "on_each_pair's_order": {"agree": 6, "disagree": 0}, "mean_difference": 0.0475, "mean_absolute_difference_as_percent_of_the_mean_size": 0.5, "mean_absolute_difference_in_changes_between_members_as_percent_of_their_mean_size": 2.8}, "r²SCAN-D4 against ωB97M-V": {"on_each_member's_sign": {"agree": 4, "disagree": 0}, "on_each_pair's_order": {"agree": 6, "disagree": 0}, "mean_difference": 0.0675, "mean_absolute_difference_as_percent_of_the_mean_size": 0.9, "mean_absolute_difference_in_changes_between_members_as_percent_of_their_mean_size": 4.1}, "B2GP-PLYP-D3(BJ) against ωB97M-V": {"on_each_member's_sign": {"agree": 4, "disagree": 0}, "on_each_pair's_order": {"agree": 6, "disagree": 0}, "mean_difference": 0.02, "mean_absolute_difference_as_percent_of_the_mean_size": 0.2, "mean_absolute_difference_in_changes_between_members_as_percent_of_their_mean_size": 1.6}, "CCSD(T) against ωB97M-V": {"on_each_member's_sign": {"agree": 4, "disagree": 0}, "on_each_pair's_order": {"agree": 6, "disagree": 0}, "mean_difference": 0.165, "mean_absolute_difference_as_percent_of_the_mean_size": 1.5, "mean_absolute_difference_in_changes_between_members_as_percent_of_their_mean_size": 2.9}}}, {"quantity": "the threshold at 0 K of dissociative attachment, with the electron on what remains, in eV", "methods_and_checks": ["A threshold is the least energy that an electron has to bring for the parts at rest, with no barrier or resonance calculated, and a negative one means that the step gives out energy. Single points in PySCF, in a triple-zeta basis with diffuse functions (quadruple zeta for CCSD(T)), on ωB97X-D3(BJ) structures, with a shared spin–orbit shift and, unless the value is vertical, zero-point energy. A member may never have been made. Each ion has the lowest form that any start reached. Other isomers weren't searched for, and may lie lower. Thresholds of attachment aren't checked against measurements."], "members": [{"member": "e⁻ + SiH2(OSiMe3) → SiH(OSiMe3)⁻ + H (X = H)", "ωB97M-V": 1.85, "PBE0-D3(BJ)": 1.86, "r²SCAN-D4": 1.92, "B2GP-PLYP-D3(BJ)": 1.95, "CCSD(T)": 1.87}, {"member": "e⁻ + SiMe2(OSiMe3) → SiMe(OSiMe3)⁻ + CH3 (X = Me)", "ωB97M-V": 2.09, "PBE0-D3(BJ)": 2.13, "r²SCAN-D4": 2.0, "B2GP-PLYP-D3(BJ)": 2.13, "CCSD(T)": 2.05}, {"member": "e⁻ + SiF2(OSiMe3) → SiF(OSiMe3)⁻ + F (X = F)", "ωB97M-V": 4.37, "PBE0-D3(BJ)": 4.39, "r²SCAN-D4": 4.57, "B2GP-PLYP-D3(BJ)": 4.54, "CCSD(T)": 4.5}, {"member": "e⁻ + SiCl2(OSiMe3) → SiCl(OSiMe3)⁻ + Cl (X = Cl)", "ωB97M-V": 2.22, "PBE0-D3(BJ)": 2.32, "r²SCAN-D4": 2.41, "B2GP-PLYP-D3(BJ)": 2.29, "CCSD(T)": 2.2}], "agreement": {"margin": 0.05, "all methods": {"on_each_member's_sign": {"agree": 4, "disagree": 0}, "on_each_pair's_order": {"agree": 6, "disagree": 0}}, "PBE0-D3(BJ) against ωB97M-V": {"on_each_member's_sign": {"agree": 4, "disagree": 0}, "on_each_pair's_order": {"agree": 6, "disagree": 0}, "mean_difference": 0.0425, "mean_absolute_difference_as_percent_of_the_mean_size": 1.6, "mean_absolute_difference_in_changes_between_members_as_percent_of_their_mean_size": 3.8}, "r²SCAN-D4 against ωB97M-V": {"on_each_member's_sign": {"agree": 4, "disagree": 0}, "on_each_pair's_order": {"agree": 6, "disagree": 0}, "mean_difference": 0.0925, "mean_absolute_difference_as_percent_of_the_mean_size": 5.2, "mean_absolute_difference_in_changes_between_members_as_percent_of_their_mean_size": 12.9}, "B2GP-PLYP-D3(BJ) against ωB97M-V": {"on_each_member's_sign": {"agree": 4, "disagree": 0}, "on_each_pair's_order": {"agree": 6, "disagree": 0}, "mean_difference": 0.095, "mean_absolute_difference_as_percent_of_the_mean_size": 3.6, "mean_absolute_difference_in_changes_between_members_as_percent_of_their_mean_size": 5.5}, "CCSD(T) against ωB97M-V": {"on_each_member's_sign": {"agree": 4, "disagree": 0}, "on_each_pair's_order": {"agree": 6, "disagree": 0}, "mean_difference": 0.0225, "mean_absolute_difference_as_percent_of_the_mean_size": 2.0, "mean_absolute_difference_in_changes_between_members_as_percent_of_their_mean_size": 7.2}}}]}